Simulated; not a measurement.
{"material": "amorphous SiO₂/largely crystalline HfO₂ with an oxide layer of Ac, at 10.9×10¹⁴ cations/cm²", "family": "thinner and thicker dipole layers between amorphous silica and largely crystalline hafnia", "design": {"dopant": "Ac", "codopant": null, "share": 50, "cations": 12}, "added_cations_1e14_per_cm2": {"Ac": 10.88}, "method": "Learned potentials made this structure. NEP89 quenched the two films, and PET-MAD relaxed them, and then, with every mass set to 25 u, melted the middle of the stack at 5000 K, held it at 3200 K for 4.5 ps, cooled it to 1400 K in 9 ps and then to 100 K, and relaxed it. r²SCAN at 500 eV (PAW, Γ point, dipole correction) then relaxed it for up to 12 steps, towards 0.12 eV/Å. Atoms tagged 0 stayed where the potentials put them, and those tagged 2 moved as one body. The undoped stacks' and crystalline oxides' values were calculated beforehand in the DFT code, with the same PAW files. A threshold shift is the vacuum step of a blank, which is the same stack with a layer of HfO₂, less this stack's. The blank's layer has as many cations as this one. What HSE06 adds to the blank is taken from a blank with eight. No cell was tested for whether bonds still join the silica to the hafnia.", "check_against_measurements": "At this dose the method failed its check. With La, Al and Y, mean shifts from the blank were 0.37 V off, where predicting no shift gives 0.29, though the three came out in the measured order. From the stack with no layer, which wasn't the check's zero, they were 0.20 V off. The measured values were interpolated or scaled from other doses, and the other elements and quantities are unchecked at this one. No measured shift was compared for Ac.", "limits": "There is no silicon channel, gate metal or fixed charge, and the layer was put at the interface by hand. The potentials have no explicit long-range electrostatics. PET-MAD's energies favour large dipoles more than r²SCAN's do, so it probably exaggerates differences between layers. The slab's free faces can set its gap. The melt's height is fixed by an assumed volume for each oxide, which the added thickness mostly repeats.", "note": "This is one small glass. Its step scatters from glass to glass by 0.6 to 1.2 V, depending on the layer, so only the mean of many is a prediction. A state's shares are as the DFT code divides it among the atoms, and another division would give other shares.", "zero_of_the_shifts": "The blank only adds HfO₂ to HfO₂, which should shift nothing, yet its vacuum step lies 0.41 ± 0.05 V from that of the stack with no layer, for an unknown cause. So the zero of these shifts is unsure by about that much, and those from the blank were mostly more negative than the measured ones.", "threshold_shift_of_all_cells_V": {"mean": -0.761, "standard_error": 0.081, "cells": 127, "mean_from_the_stack_with_no_layer": -0.349}, "r2SCAN": {"vacuum_step_hafnia_less_silica_eV": 0.05, "slab_gap_eV": 3.534, "highest_filled_state_shares": {"Si": 0.0, "O": 0.94, "Hf": 0.03, "Ac": 0.03}, "lowest_empty_state_shares": {"Si": 0.18, "O": 0.68, "Hf": 0.01, "Ac": 0.13}, "threshold_shift_V": -2.165, "largest_force_left_eV_per_angstrom": 0.098, "dopants": {"Ac": {"effective_coordination_number": 6.03, "oxygen_bond_angstrom": 2.561, "share_of_its_oxygens_on_Si": 0.42, "share_of_its_oxygens_on_Hf": 0.53}}, "Si_O_Si_bridges": 41, "oxygens_on_one_Si": 14, "O_O_bonds": 0}, "structure_from_the_learned_potentials": {"cell_angstrom": [10.5, 10.5, 32.0], "elements": "Si O Si O Si O Si Si O O O Si O Si O O O Si O O O O Si O Si O O O O Si O O O O O O Si Si Si Si Si O O O O O Si O O O O O O O O O Si O O O Si Si O O O Si O Si O O Si Si O O Hf Hf O O Hf O Hf O O O O Hf Hf O Hf O Hf O O Hf O O O O O Hf O Hf O O O O Hf O O O O Hf O O Hf O O Hf Hf O O Hf O Hf Hf O Hf O O O Hf O O O Hf O O O O O O Hf Hf O O O O O O O O Ac O Ac Ac O Ac O Ac O Ac O Ac Ac O O O Ac O O O Ac Ac Ac", "tags": "010100001111110111111101100110010010111010000111100000100001010011010010121221122121122112221112211121211111221211112211122212121221221222121222111111111111111111111111111111", "positions_angstrom": [[3.743, 9.258, 7.59], [5.533, 2.986, 11.485], [0.996, 9.025, 6.749], [4.118, 8.982, 11.754], [5.669, 6.847, 7.756], [3.729, 0.395, 7.804], [1.188, 6.043, 6.429], [9.689, 3.949, 6.198], [7.494, 9.478, 12.805], [9.78, 2.613, 14.959], [8.841, 4.269, 12.446], [8.72, 1.336, 9.622], [1.113, 7.569, 10.585], [0.589, 2.949, 14.129], [6.398, 7.084, 9.182], [7.644, 6.203, 13.955], [2.709, 0.248, 13.038], [5.272, 3.41, 13.037], [0.158, 4.595, 10.356], [8.841, 0.329, 10.859], [1.297, 4.396, 14.356], [4.011, 1.005, 10.841], [3.985, 4.706, 6.551], [0.462, 2.913, 12.422], [7.08, 2.907, 18.01], [5.349, 4.508, 5.625], [6.988, 3.467, 7.459], [8.931, 2.731, 10.404], [3.693, 0.276, 15.464], [10.188, 5.199, 8.864], [9.614, 4.097, 7.825], [10.099, 9.115, 12.33], [8.946, 6.193, 9.148], [3.477, 3.138, 6.789], [1.693, 1.825, 14.696], [4.702, 2.614, 8.871], [3.234, 10.291, 11.546], [8.455, 5.816, 12.643], [4.311, 2.554, 10.451], [4.295, 1.884, 7.486], [9.844, 3.566, 11.394], [2.595, 9.152, 6.441], [4.532, 5.652, 7.801], [8.241, 4.316, 5.493], [0.747, 9.041, 8.36], [3.099, 3.544, 10.79], [0.45, 7.748, 12.098], [8.308, 8.403, 10.462], [9.878, 6.546, 12.312], [8.18, 1.117, 6.454], [0.695, 7.567, 6.082], [9.844, 1.242, 8.464], [0.072, 10.287, 6.261], [0.232, 5.026, 5.612], [1.865, 10.011, 10.681], [2.716, 5.594, 6.026], [6.854, 4.629, 6.307], [5.634, 1.477, 6.674], [7.288, 1.22, 8.865], [6.533, 3.256, 14.005], [9.772, 1.103, 6.812], [8.616, 9.469, 11.666], [5.046, 8.304, 7.254], [3.22, 8.6, 8.983], [7.428, 6.213, 11.392], [7.799, 6.958, 9.968], [6.85, 6.189, 6.817], [1.729, 8.789, 9.626], [0.929, 5.877, 8.04], [10.278, 2.436, 6.014], [3.194, 1.227, 14.272], [7.044, 1.832, 7.369], [9.708, 10.108, 20.637], [3.055, 3.107, 24.495], [8.66, 10.044, 22.333], [1.806, 6.599, 26.081], [5.909, 4.854, 26.505], [9.484, 8.795, 18.197], [5.552, 9.392, 21.172], [0.66, 4.85, 26.507], [1.807, 3.101, 26.081], [1.588, 1.663, 22.213], [8.304, 3.101, 24.495], [9.423, 1.472, 22.804], [6.952, 0.416, 21.492], [9.718, 8.349, 24.977], [7.056, 3.102, 26.082], [4.645, 8.307, 22.722], [3.097, 3.158, 22.38], [0.662, 8.35, 26.501], [4.469, 8.353, 24.977], [5.584, 10.103, 24.691], [4.485, 4.626, 22.87], [10.151, 5.147, 19.649], [7.381, 8.436, 21.839], [0.662, 1.352, 26.504], [8.303, 6.604, 24.494], [8.354, 6.242, 20.048], [1.562, 4.465, 22.57], [8.66, 8.409, 16.498], [3.103, 4.855, 26.453], [8.61, 6.68, 22.188], [0.332, 6.598, 24.691], [10.188, 7.41, 15.672], [5.564, 7.574, 20.24], [9.547, 4.874, 22.894], [2.595, 10.447, 22.503], [5.366, 5.05, 20.253], [0.334, 3.102, 24.691], [3.053, 10.101, 24.493], [0.126, 6.579, 21.178], [9.719, 4.85, 24.978], [9.643, 8.32, 22.934], [3.11, 6.249, 21.201], [3.368, 5.047, 19.308], [5.567, 9.993, 19.146], [8.354, 1.355, 26.453], [1.805, 10.1, 26.078], [6.575, 6.186, 19.048], [1.756, 8.634, 22.183], [2.715, 3.692, 17.897], [9.719, 1.352, 24.977], [5.911, 1.352, 26.506], [7.055, 6.602, 26.08], [10.416, 3.153, 22.049], [3.104, 8.352, 26.452], [5.098, 6.382, 21.952], [3.103, 1.353, 26.446], [4.19, 1.397, 22.852], [8.35, 4.853, 26.45], [4.469, 4.853, 24.978], [0.722, 3.497, 20.121], [8.354, 8.352, 26.453], [8.303, 10.103, 24.496], [1.647, 6.6, 22.488], [5.583, 3.102, 24.692], [3.054, 6.602, 24.494], [5.912, 8.354, 26.504], [3.6, 10.215, 20.817], [0.33, 10.101, 24.691], [6.908, 5.614, 22.327], [4.471, 1.352, 24.975], [7.057, 10.102, 26.082], [5.582, 6.604, 24.69], [5.052, 7.299, 15.02], [8.493, 2.072, 17.707], [2.335, 8.185, 16.71], [6.472, 2.312, 19.391], [4.66, 4.945, 13.145], [3.592, 3.227, 20.447], [9.499, 10.075, 15.586], [7.884, 0.057, 19.02], [6.134, 2.521, 16.749], [0.548, 2.419, 17.774], [6.104, 5.163, 15.691], [4.563, 6.011, 17.925], [4.772, 8.632, 16.912], [8.875, 3.587, 20.747], [1.026, 8.895, 19.564], [7.055, 9.826, 16.546], [1.407, 5.947, 16.496], [1.58, 6.121, 18.962], [2.346, 5.102, 12.223], [6.852, 3.174, 21.905], [10.174, 4.715, 17.738], [7.05, 7.167, 17.257], [1.762, 0.494, 18.514], [5.711, 7.76, 12.866], [7.195, 4.519, 17.988], [1.625, 7.562, 13.174], [4.086, 2.44, 13.697], [7.716, 1.224, 15.114], [1.172, 9.33, 14.985], [3.996, 1.456, 18.921]]}, "structure_after_r2SCAN": {"cell_angstrom": [10.5, 10.5, 32.0], "elements": "Si O Si O Si O Si Si O O O Si O Si O O O Si O O O O Si O Si O O O O Si O O O O O O Si Si Si Si Si O O O O O Si O O O O O O O O O Si O O O Si Si O O O Si O Si O O Si Si O O Hf Hf O O Hf O Hf O O O O Hf Hf O Hf O Hf O O Hf O O O O O Hf O Hf O O O O Hf O O O O Hf O O Hf O O Hf Hf O O Hf O Hf Hf O Hf O O O Hf O O O Hf O O O O O O Hf Hf O O O O O O O O Ac O Ac Ac O Ac O Ac O Ac O Ac Ac O O O Ac O O O Ac Ac Ac", "tags": "010100001111110111111101100110010010111010000111100000100001010011010010121221122121122112221112211121211111221211112211122212121221221222121222111111111111111111111111111111", "positions_angstrom": [[3.743, 9.258, 7.59], [5.572, 3.097, 11.311], [0.996, 9.025, 6.749], [3.99, 8.997, 11.622], [5.669, 6.847, 7.756], [3.729, 0.395, 7.804], [1.188, 6.043, 6.429], [9.689, 3.949, 6.198], [7.498, 9.645, 12.748], [9.844, 2.825, 14.792], [8.908, 4.354, 12.41], [8.714, 1.398, 9.616], [1.152, 7.674, 10.632], [0.623, 3.092, 13.893], [6.398, 7.084, 9.182], [7.672, 6.38, 13.891], [2.778, 0.405, 12.984], [5.301, 3.629, 12.821], [0.187, 4.607, 10.309], [8.889, 0.407, 10.838], [1.308, 4.561, 13.935], [4.096, 1.025, 10.809], [3.985, 4.706, 6.551], [0.404, 2.793, 12.25], [6.867, 3.148, 17.642], [5.349, 4.508, 5.625], [6.988, 3.467, 7.459], [8.868, 2.838, 10.318], [3.793, 0.652, 15.392], [10.188, 5.199, 8.864], [9.614, 4.097, 7.825], [10.105, 9.222, 12.291], [8.946, 6.193, 9.148], [3.477, 3.138, 6.789], [1.744, 2.053, 14.544], [4.702, 2.614, 8.871], [3.218, 10.375, 11.499], [8.488, 5.897, 12.626], [4.293, 2.584, 10.43], [4.295, 1.884, 7.486], [9.833, 3.598, 11.336], [2.595, 9.152, 6.441], [4.532, 5.652, 7.801], [8.241, 4.316, 5.493], [0.747, 9.041, 8.36], [3.048, 3.536, 10.697], [0.459, 7.855, 12.174], [8.28, 8.458, 10.44], [9.893, 6.635, 12.235], [8.18, 1.117, 6.454], [0.695, 7.567, 6.082], [9.844, 1.242, 8.464], [0.072, 10.287, 6.261], [0.232, 5.026, 5.612], [1.851, 10.175, 10.588], [2.716, 5.594, 6.026], [6.854, 4.629, 6.307], [5.634, 1.477, 6.674], [7.288, 1.22, 8.865], [6.565, 3.517, 13.767], [9.772, 1.103, 6.812], [8.629, 9.546, 11.636], [5.046, 8.304, 7.254], [3.22, 8.6, 8.983], [7.452, 6.207, 11.347], [7.817, 6.986, 9.97], [6.85, 6.189, 6.817], [1.736, 8.867, 9.65], [0.929, 5.877, 8.04], [10.278, 2.436, 6.014], [3.252, 1.485, 14.147], [7.044, 1.832, 7.369], [9.645, 10.497, 20.147], [2.888, 3.424, 23.967], [8.558, 10.371, 21.797], [1.639, 6.916, 25.553], [5.742, 5.17, 25.977], [9.304, 8.843, 17.85], [5.419, 9.723, 20.636], [0.492, 5.166, 25.98], [1.64, 3.418, 25.553], [1.438, 1.96, 21.7], [8.137, 3.417, 23.968], [9.29, 1.784, 22.322], [6.815, 0.722, 21.056], [9.551, 8.666, 24.449], [6.889, 3.418, 25.554], [4.531, 8.644, 22.22], [2.93, 3.445, 21.822], [0.495, 8.666, 25.974], [4.302, 8.67, 24.449], [5.416, 10.42, 24.164], [4.313, 4.92, 22.358], [10.052, 5.467, 19.139], [7.326, 8.774, 21.135], [0.494, 1.668, 25.976], [8.136, 6.921, 23.967], [8.23, 6.483, 19.588], [1.42, 4.768, 22.077], [8.516, 8.59, 16.113], [2.935, 5.171, 25.926], [8.45, 7.007, 21.638], [0.165, 6.914, 24.164], [10.097, 7.767, 15.25], [5.369, 7.869, 19.73], [9.399, 5.205, 22.368], [2.466, 10.749, 21.943], [5.196, 5.318, 19.818], [0.167, 3.418, 24.163], [2.886, 10.417, 23.966], [-0.01, 6.926, 20.665], [9.552, 5.166, 24.45], [9.482, 8.631, 22.427], [2.929, 6.564, 20.696], [3.181, 5.271, 18.835], [5.498, 10.277, 18.655], [8.186, 1.672, 25.925], [1.638, 10.416, 25.551], [6.455, 6.428, 18.672], [1.641, 8.929, 21.721], [2.573, 3.989, 17.364], [9.552, 1.669, 24.45], [5.744, 1.668, 25.979], [6.888, 6.919, 25.552], [10.259, 3.461, 21.542], [2.936, 8.668, 25.924], [4.899, 6.695, 21.446], [2.936, 1.67, 25.919], [4.052, 1.708, 22.336], [8.183, 5.169, 25.922], [4.302, 5.169, 24.45], [0.635, 3.857, 19.651], [8.187, 8.669, 25.926], [8.136, 10.42, 23.968], [1.463, 6.897, 21.991], [5.416, 3.419, 24.165], [2.887, 6.919, 23.967], [5.745, 8.671, 25.976], [3.445, 10.503, 20.255], [0.163, 10.417, 24.164], [6.73, 5.998, 21.812], [4.304, 1.668, 24.448], [6.89, 10.418, 25.554], [5.415, 6.92, 24.162], [4.865, 7.475, 14.714], [8.244, 2.34, 17.222], [2.182, 8.463, 16.646], [6.306, 2.545, 19.02], [4.69, 5.155, 12.833], [3.462, 3.465, 19.912], [9.434, 10.426, 15.538], [7.839, 0.291, 18.562], [5.818, 2.802, 16.449], [0.312, 2.673, 17.307], [5.87, 5.358, 15.479], [4.42, 6.227, 17.495], [4.702, 8.805, 16.694], [8.754, 3.828, 20.249], [1.001, 9.073, 19.024], [6.909, 9.964, 16.074], [1.276, 6.216, 16.019], [1.42, 6.37, 18.497], [2.404, 5.353, 11.942], [6.636, 3.449, 21.389], [10.012, 5.028, 17.236], [6.917, 7.364, 16.895], [1.597, 0.696, 17.748], [5.725, 7.854, 12.67], [7.047, 4.75, 17.635], [1.635, 7.67, 13.218], [4.098, 2.68, 13.482], [7.65, 1.433, 14.828], [1.118, 9.759, 15.006], [3.861, 1.747, 18.158]]}, "run_times": ["melt and quench of 2 cells with the learned potential PET-MAD, 64 runs (174 atoms): 2,699 to 5,147 s each on 4 vCPUs (AMD EPYC, Intel Xeon).", "r²SCAN relaxation, 128 runs (174 atoms): 419 to 4,135 s each on 16 vCPUs (AMD EPYC, Intel Xeon).", "a step, with no result as it stopped with an error, 8 runs: 7 to 9 s each on 16 vCPUs (AMD EPYC, Intel Xeon)."]}